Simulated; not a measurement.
{"formula": "KI", "space_group": "Fm-3m", "property": "an insulator's gap by self-consistent GW, the same whatever the starting functional", "method": {"name": "QSGW, starting from the crystal as relaxed in r²SCAN+rVV10", "program": "VASP 6.6.1; our DFT code", "as_run": ["QSGW, by VASP on top of our DFT code's G₀W₀, on the structure that r²SCAN+rVV10 relaxed in our DFT code, without spin–orbit coupling or phonons. Starting from HSE06, the levels and orbitals are iterated in both G and the screening."], "by_quantity": ["band gap, least direct gap: QSGW"], "in_general": "Quasiparticle self-consistent GW iterates the levels and orbitals until they reproduce themselves, so it doesn't depend on the starting functional. Its screening lacks the attraction between electrons and holes and is too weak, so its gaps were 0.55 eV wider than measured ones on average over 154 crystals (Großmann and colleagues, 2025). Spin–orbit coupling and phonons, which both narrow gaps, are left out. Our DFT code calculates the first step and VASP the further cycles. Our own scripts extrapolate the first step in plane waves and k-points, add the cycles' change, corrected for their coarse mesh, and interpolate onto denser bands."}, "notes": ["QSGW, by VASP on top of our DFT code's G₀W₀, on the structure that r²SCAN+rVV10 relaxed in our DFT code, without spin–orbit coupling or phonons. Starting from HSE06, the levels and orbitals are iterated in both G and the screening.", "Spin–orbit coupling on I can narrow the gap by tenths of an eV or more where its p or d states form a band edge, above all a degenerate one."], "values": {"band_gap_by_QSGW_in_eV": 7.49, "least_direct_gap_by_QSGW_in_eV": 7.49}, "structure": {"cell": {"a": 7.006}, "sites": [["K", "4a", 0, 0, 0], ["I", "4b", 0.5, 0.5, 0.5]], "relaxed_in": "r²SCAN+rVV10", "starting_structure": "a measured one from the Crystallography Open Database"}, "notes_on_the_results": {"notes": ["Band gap by QSGW: 7.49 eV, direct, at Γ.", "Between the two edge states HSE06 gives a gap of 5.03 eV, one step of GW from it gives 6.76 and QSGW gives 7.49."], "on_the_method": {"caveats": ["The numerical error is about ±0.10 eV, its largest part from the cycles' k-mesh."], "uncertainty_of_the_calculation": {"band gap": "0.1 eV"}}}, "run_times": {"this_calculation": ["Our DFT code, G₀W₀@HSE06 quasiparticle energies with their ground state, 2 runs (2 atoms, 208 bands, 100 eV screening cutoff): 24 s (3×3×3 k-mesh) and 52 s (4×4×4 k-mesh) on 4 vCPUs (Intel Xeon).", "Our DFT code, G₀W₀@r²SCAN quasiparticle energies with their ground state, 4 runs (2 atoms, 2×2×2 k-mesh): from 3 s (208 bands, 100 eV screening cutoff) to 5.3 min (1,574 bands, 400 eV screening cutoff) on 4 vCPUs (Intel Xeon), summing to 6.2 min.", "Our DFT code, r²SCAN+rVV10 single point with band energies (2 atoms, 5×5×5 k-mesh, bands at 7 k-points): 7 s on 4 vCPUs (Intel Xeon)."]}}